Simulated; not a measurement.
{"formula": "AgInS2", "space_group": "Pna2_1", "property": "spontaneous polarisation and its reversal", "method": {"name": "r²SCAN, by the Berry phase along a path from a relaxed non-polar structure, at 0 K", "program": "The DFT code, with our own scripts for that structure, the path, the branch and the barrier", "known_error": "In our tests on 22 ferroelectric phases, the polarisation at 0 K was typically 28% from the one measured at finite temperature and usually too high, by half or more in all five with barriers under 5 meV per atom. At worst it was 6.6 times the measured one in SrBi₂Ta₂O₉ and 3.5 times in Sn₂P₂S₆, or 1.9 and 2.3 times other published values, which we took up only after seeing those misses. No measurement tests the barrier or the field."}, "notes": ["The polarisation is the change from the reference, a non-polar structure halfway to the reversed crystal, on the one branch that the Berry phase follows over 7 points of a path from there to the crystal, which are interpolated and not relaxed. It is the charge that this route carries, and one that moves other atoms, or turns whole molecules, can give another size or the opposite sign.", "The reference was relaxed with its symmetry held, and is given with its own axes, origin and order of sites.", "The shifts of the crystal's sites run from the reference to the crystal, and are measured from the mean of the S atoms.", "The reference is the top of the path. Another route could be easier.", "The ideal field comes from the path's steepest slope of the energy against the polarisation, with the whole crystal turning over at once. Real crystals switch at far lower fields, by moving the walls between domains, if they don't break down first.", "The remaining notes are on the crystal's structure and ground state.", "r²SCAN puts Cu's and Ag's filled d levels too high, so such a compound's gap is typically 0.6 to 1.1 eV too narrow, and can close."], "structure": {"cell": {"a": 7.049, "b": 8.299, "c": 6.743}, "sites": [["Ag", "4a", 0.0883, 0.1239, 0], ["In", "4a", 0.077, 0.6258, -0.0043], ["S", "4a", 0.0718, 0.6217, 0.3641], ["S", "4a", 0.0892, 0.1286, 0.3787]], "relaxed_in": "r²SCAN", "starting_structure": "a measured one from the Crystallography Open Database"}, "values": {"spontaneous_polarisation_μC_per_cm2": 54.4, "switching_barrier_upper_bound_meV_per_atom": 102, "polar_well_depth_upper_bound_meV_per_atom": 102, "ideal_switching_field_upper_bound_MV_per_cm": 29.8, "its_components_along_the_axes_μC_per_cm2": {"c": 54.4}, "quanta_between_branches_μC_per_cm2": {"c": 27.4}, "shifts_along_the_polarisation_Å": {"Ag": 0.87, "In": 0.84, "S1": -0.05, "S2": 0.05}, "reference_band_gap_eV": 0.37, "reference_energy_above_the_crystal_meV_per_atom": 102, "reference_structure": {"space_group": "Pnma", "cell": {"a": 7.39, "b": 5.65, "c": 9.034}, "sites": [["Ag", "4c", 0.0944, 0.25, 0.1133], ["In", "4c", 0.071, 0.25, 0.6317], ["S", "4c", 0.4088, 0.25, 0.6294], ["S", "4c", 0.4434, 0.25, 0.1194]]}}, "ground_state": {"method": "r²SCAN", "program": "dft", "energy_above_hull_meV_per_atom": 0, "magnetic_order": "none"}, "notes_on_the_results": {"notes": ["The path has a gap at every point that was calculated."]}, "run_times": {"this_property": ["r²SCAN relaxation, 2 runs (16 atoms, 48 k-points): 7 s (2 steps) and 52 s (12 steps) on 16 vCPUs (AMD EPYC).", "r²SCAN single point (16 atoms, 96 k-points): 15 s on 4 vCPUs (AMD EPYC).", "r²SCAN single point with band energies (16 atoms, 72 k-points, bands at 93 k-points): 24 s on 16 vCPUs (Intel Xeon).", "r²SCAN single point with band energies (16 atoms, 72 k-points, bands at 16 k-points): 16 s on 4 vCPUs (AMD EPYC).", "r²SCAN single point with Berry-phase polarisation, 7 runs (16 atoms, 120 k-points): 65 s to 2.8 min each on 4 vCPUs (AMD EPYC), summing to 15 min.", "Together these used 84 vCPU-minutes."]}}